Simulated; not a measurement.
{"formula": "CaMgZnGa", "space_group": "F-43m", "property": "optical response and colour of a metal", "method": {"name": "r²SCAN", "program": "dft", "known_error": "In our tests on 21 metals, its reflectance near 633 nm missed the measured one by 4 percentage points in the median, but by 19 to 28 in copper, TiN and AuAl₂, and in an earlier test by 38 in VN."}, "notes": ["The spectrum is that of independent particles, without local fields or spin–orbit coupling. The free electrons' damping isn't calculated, but taken as 0.1 eV. The transitions between bands are smeared by 0.1 eV, and their lifetimes, which would smooth peaks and dips, are left out.", "A reflectance is a flat surface's at normal incidence, and the colour is that of its mirror reflection in daylight. They and ε are means over polarisations. The film is free-standing and has that mean ε, and the sunlight is AM1.5G. The sphere is far smaller than the wavelength, and a value for a range is a mean over photon energy. The dip is the lowest clear local minimum from 390 to 750 nm, and its place is only rough.", "The lowest plasmon is taken as the first energy at which ε₁ rises through zero with an ε₂ under 2, or under 5 if that zero is sharp. The strongest peak of energy loss can lie far higher. Over 8 eV ε₁ often grazes zero, so the plasmon can be many eV wide, and another zero could have counted. Its energy hasn't been tested against measurement."], "structure": {"cell": {"a": 6.902}, "sites": [["Ca", "4a", 0, 0, 0], ["Mg", "4b", 0.5, 0.5, 0.5], ["Zn", "4c", 0.25, 0.25, 0.25], ["Ga", "4d", 0.75, 0.75, 0.75]], "relaxed_in": "r²SCAN", "starting_structure": "a calculated one from the Alexandria database"}, "values": {"unscreened_plasma_energy_of_free_electrons_eV": 6.2, "lowest_plasmon_eV": 12.62, "interband_onset_eV": 0.37, "reflectance_percent": {"450 nm": 68, "550 nm": 79, "633 nm": 79, "650 nm": 78}, "permittivity_at_633_nm": {"ε1": -23, "ε2": 18}, "dip_in_reflectance": {"wavelength_nm": 390, "reflectance_percent": 49}, "interband_ε2": {"0.5 eV": 9.5, "0.75 eV": 31, "1 eV": 45, "1.25 eV": 58, "1.5 eV": 40, "2 eV": 16, "3 eV": 7.0, "5 eV": 5.1}, "plasmonic_quality_−ε1/ε2_at_633_nm": 1.2, "colour_CIELAB": {"L*": 91, "a*": -4, "b*": 9, "C*": 10}, "sunlight_absorbed_by_an_opaque_piece_percent": 26, "daylight_through_a_10_nm_film_percent": 26, "absorption_of_a_small_sphere_in_water_um2_per_um3": {"400 to 700 nm": 20, "700 to 1350 nm": 2.7}, "mean_interband_ε2_from_800_to_2500_nm": 41}, "ground_state": {"method": "r²SCAN", "program": "dft", "energy_above_hull_meV_per_atom": 80, "magnetic_order": "none"}, "notes_on_the_results": {"notes": ["With the transitions between bands, the lowest plasmon lies at 12.62 eV, where the mean ε₁ rises through zero and ε₂, with the free electrons' part, is 0.20.", "Up to 8 eV, the mean ε₂ of the transitions between bands has local peaks of 59 at 1.3 eV, 10 at 3.4 eV and 6.2 at 4.8 eV. It first reaches 1 at 0.37 eV. A clear window, in which it stays under 1 just above the plasmon, is looked for only where the plasmon lies under 5 eV.", "Between 0.5 and 5 eV, a small sphere of it in water absorbs with its most prominent peak at 2.92 eV, where its cross-section for each volume is 48 μm² per μm³ and ε is −4.6 + 6.4i. By 5 eV that cross-section has risen further, to 91. The sphere's plasmon needs ε₁ near −3.5 and a small ε₂."]}, "run_times": {"this_property": ["r²SCAN single point with independent-particle optics (4 atoms, 9×9×9 k-mesh, 53 bands, k·p interpolation between the k-points): 28 s on 4 vCPUs (AMD EPYC)."]}}